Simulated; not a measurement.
{"title": "The resistivity that dilute Te adds to Al", "method": "Plane-wave PAW DFT in our DFT code, at 570 eV with a Fermi–Dirac smearing of 0.1 eV. In a small cell of 64 sites, r²SCAN relaxed each defect from one or more shaken starts with no symmetry, and the lowest end was searched for lower electronic and magnetic states in each functional but LAK, which is run without spin, and only where r²SCAN finds no moment. A moment that gains under 0.01 eV is dropped. That form, and up to two within 0.2 eV of it, were then relaxed with their symmetry held in a large cell of 216 sites at the crystal's own lattice, which chose between them. The resistivity is that of a lone defect in the infinite metal, to all orders in the large cell's self-consistent potential (on 4×4×4 k-points), and is averaged over its equivalent sites and orientations. One at.% is one defect for each 100 of the crystal's atoms. PBEsol, RPBE and LAK take the same structure, scaled to their own volume of the crystal. It's the cold, dilute limit, with no phonons, clusters or Kondo effect, and with no spin–orbit coupling unless that is named.", "our tests": "In our r²SCAN tests on about ten symmetric defects in six good metals, a denser mesh or a smearing of 0.04 eV changed the resistivity by at most 2%, and a cell of half the size by at most 4% (or 5% for one very weak scatterer). On 28 impurities' places, about twice as many fresh starts of the same kinds found nothing lower by more than about 0.01 eV, but other kinds of start often did. The functionals' spread is no bound on the error. Where H, B, C, N, O, F, P, S, Cl or Ar stands for a host atom, it was also searched from farther off that site. That found a lower form or pair at about one site in five, as their records say. Other guests had that search only in a few roomy hosts. About 600 of the searched sites also had a wider search in VASP, which led to a still lower form or pair at about 4% of them, so some of the rest probably have one too.", "lab check": "This method passed its lab check on elemental metals. The main method differed from the measured residual resistivities of 67 solutes and vacancies, in 12 elemental metals, by 30% on average, where our limit for passing is 35%. The 6 vacancies were off by a factor of 1.6 on average (5 too high), and the 12 solutes in cobalt by a factor of 1.6 on average (11 too low). The worst was a magnetic solute, too low by a factor of 4.9 in r²SCAN, but within a quarter in three other functionals. The main method differed from 6 less certain values, among them Ru's only two, by a factor of 2.3 on average. We found no measurement for Rh, Ir or a compound.", "host": {"formula": "Al", "structure": "fcc", "space group": "Fm-3m (225)", "a, b and c in r²SCAN, Å": [3.995, 3.995, 3.995]}, "defects": [{"defect": "Te on the Al site", "the added resistivity in the dilute limit, in µΩ·cm per at.%, as a mean over directions": {"r²SCAN": 2.4, "PBEsol": 1.97, "RPBE": 1.98, "LAK": 2.38}, "the methods' range, as % of their mean": 20, "that resistivity from the small cell, in r²SCAN": {"relaxed": 2.39, "with the host's atoms left on their sites": 2.43}, "the relaxed defect, in r²SCAN": {"nearest atoms' distances from it, Å (and those of their sites in the perfect crystal)": ["12 Al at 2.93 (2.83)"], "largest move of a host atom, Å": 0.11, "swelling of the crystal at a fixed number of sites, Å³, from the stress": 15.2}, "search": {"starts": 1}}], "series": ["The resistivity of Te in place of an atom in conductors for wiring", "The resistivity of foreign atoms on the Al site of Al"], "structures, in r²SCAN": {"crystal": {"primitive vectors, Å": [[0.0, 1.9977, 1.9977], [1.9977, 0.0, 1.9977], [1.9977, 1.9977, 0.0]], "atoms, Å": ["Al 0 0 0"], "supercell, in primitive vectors": [[6, 0, 0], [0, 6, 0], [0, 0, 6]]}, "Te on the Al site": {"place in the crystal, Å": [0.0, 0.0, 0.0], "nearest atoms, from there": ["Te 0 0 0", "Al 2.074 2.074 0", "Al -2.074 -2.074 0", "Al 2.074 0 2.074", "Al 0 -2.074 2.074", "Al -2.074 0 -2.074", "Al 0 2.074 -2.074", "Al 0 2.074 2.074", "Al -2.074 0 2.074", "Al -2.074 2.074 0", "Al 0 -2.074 -2.074", "Al 2.074 0 -2.074", "Al 2.074 -2.074 0", "Al 0 0 3.979", "Al 0 3.979 0", "Al -3.979 0 0", "Al 3.979 0 0", "Al 0 -3.979 0", "Al 0 0 -3.979"]}}, "run_times": ["r²SCAN relaxation of the perfect crystal in our DFT code (1 atoms): 3 s on 8 vCPUs (AMD EPYC).", "r²SCAN relaxations from several starts, without symmetry, in our DFT code (64 atoms): 203 s on 16 vCPUs (Intel Xeon).", "r²SCAN search for lower electronic states in our DFT code (64 atoms): 100 s on 16 vCPUs (AMD EPYC 9755).", "PBEsol stresses of the perfect crystal, for its volume, in our DFT code (1 atoms): 5 s on 8 vCPUs (AMD EPYC).", "PBEsol search for lower electronic states in our DFT code (64 atoms): 44 s on 16 vCPUs (Intel Xeon 6975P-C).", "RPBE stresses of the perfect crystal, for its volume, in our DFT code (1 atoms): 6 s on 8 vCPUs (AMD EPYC).", "RPBE search for lower electronic states in our DFT code (64 atoms): 285 s on 16 vCPUs (Intel Xeon).", "r²SCAN relaxation in our DFT code (216 atoms): 42 s on 16 vCPUs (Intel Xeon 6975P-C).", "r²SCAN residual resistivity in our DFT code, 3 runs (64 to 216 atoms): 79 to 329 s each on 16 vCPUs (Intel Xeon, Intel Xeon 6975P-C).", "PBEsol residual resistivity in our DFT code (216 atoms): 252 s on 16 vCPUs (Intel Xeon 6975P-C).", "RPBE residual resistivity in our DFT code (216 atoms): 357 s on 16 vCPUs (AMD EPYC 9755).", "LAK stresses of the perfect crystal, for its volume, in our DFT code (1 atoms): 6 s on 8 vCPUs (AMD EPYC).", "LAK residual resistivity in our DFT code (216 atoms): 149 s on 16 vCPUs (AMD EPYC 9R45).", "r²SCAN single point on the perfect supercell in our DFT code, 2 runs (64 to 216 atoms): 6 to 13 s each on 16 vCPUs (AMD EPYC).", "PBEsol single point on the perfect supercell in our DFT code (216 atoms): 13 s on 16 vCPUs (AMD EPYC).", "RPBE single point on the perfect supercell in our DFT code (216 atoms): 14 s on 16 vCPUs (AMD EPYC).", "r²SCAN stresses of the perfect crystal, for its volume, in our DFT code (1 atoms): 4 s on 8 vCPUs (AMD EPYC)."]}